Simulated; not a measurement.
{"formula": "Er5NiPb3", "space_group": "P6_3/mcm", "property": "surface energy and work function", "of": {"face": "(1 0 -1 0)", "termination": "Pb, with Er at 0.52 Å beneath it as cut"}, "method": {"name": "r²SCAN on a slab", "program": "our DFT code", "known_error": "In our r²SCAN tests, work functions were 0.2 eV too low on average and up to 0.7 (37 faces of 16 crystals), and five elements' mean surface energies within 21% of measurement; compounds' are untested."}, "notes": ["The surface stress is rough: in our test on one face of a metal, it went from 0.8 to 1.9 N/m with the mesh and the thickness.", "The cut breaks 20.1 Er–Pb (3.21 to 3.28 Å), 13.4 Er–Er (3.89 Å) and 6.7 Pb–Pb (3.77 Å) bonds per nm², for the two new faces together.", "The slab is bare and stoichiometric. A learned potential (PET-OMat) chose its cut and starting positions, from which r²SCAN relaxed it. A reconstruction may have been missed, and no other thickness was tried.", "The values leave out spin–orbit coupling.", "The remaining notes are on the crystal's structure and ground state.", "Er is calculated as trivalent, with its 4f electrons held in the core, so their moment and levels are left out. Its PAW file is pslibrary's, regenerated with an added f projector that was set by agreement with VASP.", "The ground state's values with spin–orbit coupling are our DFT code's without it, plus the changes that VASP finds in r²SCAN, since our DFT code can't add it with our PAW files that hold 4f electrons in the core."], "values": {"surface_energy_J_per_m2": 1.02, "work_function_eV": 4.14, "tensile_surface_stress_averaged_over_directions_N_per_m": 1.4, "outer_atoms_move_out_from_slab_middle_A": {"Pb": -0.08}}, "structure": {"cell": {"a": 9.007, "c": 6.637}, "sites": [["Er", "4d", "1/3", "2/3", 0], ["Er", "6g", 0.236, 0, 0.25], ["Ni", "2b", 0, 0, 0], ["Pb", "6g", 0.5997, 0, 0.25]], "relaxed_in": "r²SCAN", "starting_structure": "a calculated one from the Materials Project", "slab": {"atoms": 36, "thickness_A": 15.6, "surface_cell": {"a": 6.64, "b": 9.01, "gamma": 90.0}}}, "ground_state": {"method": "r²SCAN", "program": "our DFT code", "energy_above_hull_meV_per_atom": 11, "magnetic_order_without_4f_moments": "none"}, "run_times": {"this_property": ["The learned potential PET-OMat, first guess at the structure, which DFT may not use (18 atoms): 9 s on 4 vCPUs (AMD EPYC).", "The learned potential PET-OMat, screening and relaxations of candidate slabs, 3 runs (at most 112 atoms): from 72 s (1 face) to 5.3 min (12 faces) on 16 vCPUs (AMD EPYC), summing to 9.6 min.", "Our DFT code, r²SCAN relaxation in a fixed cell, 4 runs (cell with vacuum): from 62 s (36 atoms, 16 k-points, 6 steps) to 18 min (108 atoms, 12 k-points, 7 steps) on 16 vCPUs (Intel Xeon), summing to 29 min.", "Our DFT code, r²SCAN single point, 8 runs: from 20 s (18 atoms, 360 k-points) to 16 min (108 atoms, 20 k-points, cell with vacuum) on 16 vCPUs (Intel Xeon), summing to 34 min.", "Together these used 19 vCPU-hours.", "These runs were for 4 cuts of its faces together."]}}